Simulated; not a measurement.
{"formula": "LiEuTiO4", "space_group": "Pbcm", "property": "orbital make-up of the electronic states", "method": {"name": "r²SCAN, with Löwdin's projections of the states", "program": "our DFT code", "known_error": "In our tests on 61 crystals, our DFT code and VASP agreed within 0.05 eV on a centre and 1 point on a share nine times in ten, but another choice of orbitals often changes a share by 10 to 60% of itself, and typically moves a centre by 0.1 eV, or by 0.3 for an early metal's d and 0.7 for a metal's p."}, "notes": ["Our DFT code projects the states on free atoms' orbitals, made orthogonal by Löwdin's method, and our own script averages over energy, so counts and shares are approximate.", "A shell's centre is the mean energy of the middle 80% of its filled states, over all its element's atoms, and its marks are the means around their 10% and 90% points. Its count includes its share of the bonds, so a formally empty shell has one too.", "What a shell has below the lowest energy that is counted, as in the 2s bands of N, O and F, is left out, so its count can be short.", "Energies are from the valence-band top, and states are counted down to −12 eV. A shell may have gaps between its marks, so its centre is a mean and needn't be a level. Weight in a distant band can pull a mark far out, and the centre too.", "The shares of the highest filled and the lowest empty state are means over any states that are degenerate with them. Those within 0.3 eV can differ, since a flatter band nearby can outweigh that state.", "The rest of the states lies in shells that aren't named, such as most elements' outer s, or in no orbital, as between the atoms. Most metals' empty p shells aren't projected on, so their neighbours' counts and shares take in part of that weight.", "The d shell of Eu is wide enough to take in part of the neighbours' states, so its weight in the filled states can be too high.", "These states are calculated without spin–orbit coupling, which would split Eu 4f.", "The remaining notes are on the crystal's structure and ground state.", "r²SCAN puts Eu's filled 4f levels too high, which narrows the gap of a compound of divalent Eu or closes it, and its volume can be 5% too small. It also binds trivalent Eu too weakly, by about 0.6 eV for each Eu atom beyond its usual error, in our test against measurement.", "Beside the open 4f shell of trivalent Ce, Eu or Yb, the gap in r²SCAN usually opens at the 4f levels, and was 4 to 8 times too narrow in our tests on five oxides.", "r²SCAN can choose the wrong magnetic order, or give one to a crystal that really has none."], "caution": "The crystal's structure or ground state is in some doubt; see the notes after the results.", "structure": {"cell": {"a": 11.447, "b": 5.384, "c": 5.307}, "sites": [["Li", "4c", -0.0135, 0.25, 0], ["Eu", "4d", 0.3813, 0.5221, 0.25], ["Ti", "4d", 0.2122, 0.0081, 0.25], ["O", "4c", 0.2615, 0.25, 0], ["O", "4c", 0.7649, 0.25, 0], ["O", "4d", 0.0581, 0.0245, 0.25], ["O", "4d", 0.4239, 0.9453, 0.25]], "relaxed_in": "r²SCAN", "starting_structure": "a measured one from the Crystallography Open Database"}, "values": {"filled_shells": {"Eu 5d": {"electrons_per_atom": 1.2, "centre_eV": -2.94, "lower_mark_eV": -4.6, "upper_mark_eV": -1.3}, "Eu 4f": {"electrons_per_atom": 6.2, "centre_eV": -1.25, "lower_mark_eV": -2.1, "upper_mark_eV": -0.5}, "Ti 3d": {"electrons_per_atom": 2.0, "centre_eV": -3.92, "lower_mark_eV": -4.9, "upper_mark_eV": -2.3}, "O 2p": {"electrons_per_atom": 4.9, "centre_eV": -2.78, "lower_mark_eV": -4.6, "upper_mark_eV": -1.2}}, "shares_within_0.3_eV_of_the_valence_band_top_percent": {"Eu 4f": 54, "O 2p": 41, "Eu 5d": 2, "the rest": 2}, "shares_within_0.3_eV_of_the_conduction_band_bottom_percent": {"Eu 4f": 84, "O 2p": 14, "Eu 5d": 1, "the rest": 1}, "shares_of_the_highest_filled_state_percent": {"O 2p": 53, "Eu 4f": 45, "the rest": 2}, "shares_of_the_lowest_empty_state_percent": {"Eu 4f": 96, "O 2p": 2, "Eu 5d": 2, "the rest": 1}, "other_spins_edge_below_the_valence_band_top_eV": 0.84, "other_spins_edge_above_the_conduction_band_bottom_eV": 2.02, "top_and_bottom_have_opposite_spins": false}, "ground_state": {"method": "r²SCAN", "program": "our DFT code", "energy_above_hull_meV_per_atom": 50, "magnetic_order": "ferromagnetic", "kind_of_order_is_decided_in_this_method": false}, "notes_on_the_results": {"notes": ["The remaining notes are on the crystal's structure and ground state.", "Its Eu has a moment of about 6 μB, which marks it as trivalent, or nearly so. The real trivalent ion has no moment in its ground state, since its orbital moment, which is left out here, cancels its spin. r²SCAN also puts its one empty majority-spin 4f level at or just above the Fermi level, which closes any real gap or makes it far too narrow.", "The magnetic order is undecided, since the lowest states are too close to rank with confidence."]}, "run_times": {"this_property": ["Our DFT code, r²SCAN single point with density of states (28 atoms, 147 k-points, 605-point k-mesh for the density of states, spin-polarised): 3.0 min on 16 vCPUs (AMD EPYC)."]}}